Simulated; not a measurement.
{"series": "Core levels after adsorption of AlCl3 on the close-packed faces of bare metals", "what_changes": "the metal", "about": "These values are gathered from the members' own records, and the series may have further members that aren't given here. A pair of members is compared in the methods that have both. The methods disagree on it if two put it in opposite orders, each by more than any stated margin, and it's otherwise too close to tell if one is within that margin. Signs are counted likewise. A percentage is null where the mean size is within the margin. Agreement between methods doesn't show that they're right.", "quantities": [{"quantity": "Al 2p3/2 binding energy from the Fermi level, in eV", "methods_and_checks": ["Plane-wave PAW DFT in VASP 6.6.1, as the difference of total energies with and without a core hole, corrected on a surface for the hole's periodic images. Each functional takes the same structure, which r²SCAN+rVV10 in our DFT code relaxed, mostly from a learned potential's proposal. Each element's binding energies are tied to one measured line, so the functionals' agreement on their size shows little, and it's their changes between members that test them. The runs have a frozen core, and on our test molecules r²SCAN's 2p shifts of Al, Si, P and S were on average 6 to 7% larger than all-electron PySCF's, by up to 0.6 eV, and some metals' were off by as large a share or more. A small shift whose initial- and final-state parts nearly cancel can be off by a larger one. A member with unlike atoms of an element gives the sort that its note names. Unless the quantity names an element, that atom can be of another element from one member to the next, as the one that binds comes first. Outside metals each face has its own zero, its vacuum level, so a change of binding energy between faces includes that of their potentials, and spectra wouldn't show it as it stands. Members can differ in their site and coverage, and their own records have the known errors."], "members": [{"member": "bare Al(111)", "note": "2p3/2 of Al in AlCl3, bonded to 3 Cl, and to Al of the surface; its sort is unchecked against measurements", "r²SCAN": 74.03, "RPBE": 73.95, "PBEsol": 73.92}, {"member": "bare Co(0001)", "note": "2p3/2 of Al in AlCl3, bonded to 3 Cl, and to Co of the surface; its sort is unchecked against measurements", "r²SCAN": 73.82, "RPBE": 73.8, "PBEsol": 73.7}, {"member": "bare Cu(111)", "note": "2p3/2 of Al in AlCl3, bonded to 3 Cl, and to 3 Cu of the surface; its sort is unchecked against measurements", "r²SCAN": 73.9, "RPBE": 73.85, "PBEsol": 73.77}, {"member": "bare Mo(110)", "note": "2p3/2 of Al in AlCl3, bonded to 3 Cl, and to 2 Mo of the surface; its sort is unchecked against measurements", "r²SCAN": 73.72, "RPBE": 73.66, "PBEsol": 73.6}, {"member": "bare Ru(0001)", "note": "2p3/2 of Al in AlCl3, bonded to 3 Cl, and to 3 Ru of the surface; its sort is unchecked against measurements", "r²SCAN": 73.56, "RPBE": 73.52, "PBEsol": 73.43}, {"member": "bare Rh(111)", "note": "2p3/2 of Al in AlCl3, bonded to 3 Cl, and to 3 Rh of the surface; its sort is unchecked against measurements", "r²SCAN": 73.59, "RPBE": 73.54, "PBEsol": 73.44}, {"member": "bare W(110)", "note": "2p3/2 of Al in AlCl3, bonded to 3 Cl, and to 3 W of the surface; its sort is unchecked against measurements", "r²SCAN": 73.82, "RPBE": 73.77, "PBEsol": 73.7}, {"member": "bare Ir(111)", "note": "2p3/2 of Al in AlCl3, bonded to 3 Cl, and to Ir of the surface; its sort is unchecked against measurements", "r²SCAN": 73.53, "RPBE": 73.49, "PBEsol": 73.4}], "agreement": {"margin": 0.1, "all methods": {"on_each_member's_sign": {"agree": 8, "disagree": 0}, "on_each_pair's_order": {"agree": 19, "disagree": 0, "too_close_to_tell": 9}}, "RPBE against r²SCAN": {"on_each_member's_sign": {"agree": 8, "disagree": 0}, "on_each_pair's_order": {"agree": 19, "disagree": 0, "too_close_to_tell": 9}, "mean_difference": -0.0488, "mean_absolute_difference_as_percent_of_the_mean_size": 0.1, "mean_absolute_difference_in_changes_between_members_as_percent_of_their_mean_size": 9.2}, "PBEsol against r²SCAN": {"on_each_member's_sign": {"agree": 8, "disagree": 0}, "on_each_pair's_order": {"agree": 20, "disagree": 0, "too_close_to_tell": 8}, "mean_difference": -0.126, "mean_absolute_difference_as_percent_of_the_mean_size": 0.2, "mean_absolute_difference_in_changes_between_members_as_percent_of_their_mean_size": 6.2}}}, {"quantity": "shift from free AlCl3's Al bonded to 3 Cl, in eV", "methods_and_checks": ["Plane-wave PAW DFT in VASP 6.6.1, as the difference of total energies with and without a core hole, corrected on a surface for the hole's periodic images. Each functional takes the same structure, which r²SCAN+rVV10 in our DFT code relaxed, mostly from a learned potential's proposal. Each element's binding energies are tied to one measured line, so the functionals' agreement on their size shows little, and it's their changes between members that test them. The runs have a frozen core, and on our test molecules r²SCAN's 2p shifts of Al, Si, P and S were on average 6 to 7% larger than all-electron PySCF's, by up to 0.6 eV, and some metals' were off by as large a share or more. A small shift whose initial- and final-state parts nearly cancel can be off by a larger one. A member with unlike atoms of an element gives the sort that its note names. Unless the quantity names an element, that atom can be of another element from one member to the next, as the one that binds comes first. Outside metals each face has its own zero, its vacuum level, so a change of binding energy between faces includes that of their potentials, and spectra wouldn't show it as it stands. Members can differ in their site and coverage, and their own records have the known errors."], "members": [{"member": "bare Al(111)", "note": "2p3/2 of Al in AlCl3, bonded to 3 Cl, and to Al of the surface; counted from free AlCl3's Al bonded to 3 Cl; its sort is unchecked against measurements", "r²SCAN": -4.55, "RPBE": -4.47, "PBEsol": -4.39}, {"member": "bare Co(0001)", "note": "2p3/2 of Al in AlCl3, bonded to 3 Cl, and to Co of the surface; counted from free AlCl3's Al bonded to 3 Cl; its sort is unchecked against measurements", "r²SCAN": -3.81, "RPBE": -3.81, "PBEsol": -3.6}, {"member": "bare Cu(111)", "note": "2p3/2 of Al in AlCl3, bonded to 3 Cl, and to 3 Cu of the surface; counted from free AlCl3's Al bonded to 3 Cl; its sort is unchecked against measurements", "r²SCAN": -3.89, "RPBE": -3.93, "PBEsol": -3.71}, {"member": "bare Mo(110)", "note": "2p3/2 of Al in AlCl3, bonded to 3 Cl, and to 2 Mo of the surface; counted from free AlCl3's Al bonded to 3 Cl; its sort is unchecked against measurements", "r²SCAN": -4.28, "RPBE": -4.28, "PBEsol": -4.06}, {"member": "bare Ru(0001)", "note": "2p3/2 of Al in AlCl3, bonded to 3 Cl, and to 3 Ru of the surface; counted from free AlCl3's Al bonded to 3 Cl; its sort is unchecked against measurements", "r²SCAN": -4.03, "RPBE": -4.01, "PBEsol": -3.8}, {"member": "bare Rh(111)", "note": "2p3/2 of Al in AlCl3, bonded to 3 Cl, and to 3 Rh of the surface; counted from free AlCl3's Al bonded to 3 Cl; its sort is unchecked against measurements", "r²SCAN": -3.91, "RPBE": -3.88, "PBEsol": -3.68}, {"member": "bare W(110)", "note": "2p3/2 of Al in AlCl3, bonded to 3 Cl, and to 3 W of the surface; counted from free AlCl3's Al bonded to 3 Cl; its sort is unchecked against measurements", "r²SCAN": -3.9, "RPBE": -3.94, "PBEsol": -3.79}, {"member": "bare Ir(111)", "note": "2p3/2 of Al in AlCl3, bonded to 3 Cl, and to Ir of the surface; counted from free AlCl3's Al bonded to 3 Cl; its sort is unchecked against measurements", "r²SCAN": -3.55, "RPBE": -3.55, "PBEsol": -3.36}], "agreement": {"margin": 0.1, "all methods": {"on_each_member's_sign": {"agree": 8, "disagree": 0}, "on_each_pair's_order": {"agree": 20, "disagree": 0, "too_close_to_tell": 8}}, "RPBE against r²SCAN": {"on_each_member's_sign": {"agree": 8, "disagree": 0}, "on_each_pair's_order": {"agree": 20, "disagree": 0, "too_close_to_tell": 8}, "mean_difference": 0.00625, "mean_absolute_difference_as_percent_of_the_mean_size": 0.7, "mean_absolute_difference_in_changes_between_members_as_percent_of_their_mean_size": 12.8}, "PBEsol against r²SCAN": {"on_each_member's_sign": {"agree": 8, "disagree": 0}, "on_each_pair's_order": {"agree": 20, "disagree": 0, "too_close_to_tell": 8}, "mean_difference": 0.191, "mean_absolute_difference_as_percent_of_the_mean_size": 4.8, "mean_absolute_difference_in_changes_between_members_as_percent_of_their_mean_size": 13.6}}}, {"quantity": "Cl 2p3/2 binding energy from the Fermi level, in eV", "methods_and_checks": ["Plane-wave PAW DFT in VASP 6.6.1, as the difference of total energies with and without a core hole, corrected on a surface for the hole's periodic images. Each functional takes the same structure, which r²SCAN+rVV10 in our DFT code relaxed, mostly from a learned potential's proposal. Each element's binding energies are tied to one measured line, so the functionals' agreement on their size shows little, and it's their changes between members that test them. The runs have a frozen core, and on our test molecules r²SCAN's 2p shifts of Al, Si, P and S were on average 6 to 7% larger than all-electron PySCF's, by up to 0.6 eV, and some metals' were off by as large a share or more. A small shift whose initial- and final-state parts nearly cancel can be off by a larger one. A member with unlike atoms of an element gives the sort that its note names. Unless the quantity names an element, that atom can be of another element from one member to the next, as the one that binds comes first. Outside metals each face has its own zero, its vacuum level, so a change of binding energy between faces includes that of their potentials, and spectra wouldn't show it as it stands. Members can differ in their site and coverage, and their own records have the known errors."], "members": [{"member": "bare Al(111)", "note": "2p3/2 of Cl in AlCl3, bonded to Al, and to Al of the surface; its sort is unchecked against measurements", "r²SCAN": 199.23, "RPBE": 199.2, "PBEsol": 199.24}, {"member": "bare Co(0001)", "note": "2p3/2 of Cl in AlCl3, bonded to Al, and to Co of the surface; its sort is unchecked against measurements", "r²SCAN": 198.6, "RPBE": 198.66, "PBEsol": 198.63}, {"member": "bare Cu(111)", "note": "2p3/2 of Cl in AlCl3, bonded to Al, and to Cu of the surface; its sort is unchecked against measurements", "r²SCAN": 198.54, "RPBE": 198.57, "PBEsol": 198.54}, {"member": "bare Mo(110)", "note": "2p3/2 of Cl in AlCl3, bonded to Al, and to 2 Mo of the surface; its sort is unchecked against measurements", "r²SCAN": 199.32, "RPBE": 199.32, "PBEsol": 199.35}, {"member": "bare Ru(0001)", "note": "2p3/2 of Cl in AlCl3, bonded to Al, and to Ru of the surface; its sort is unchecked against measurements", "r²SCAN": 198.63, "RPBE": 198.65, "PBEsol": 198.65}, {"member": "bare Rh(111)", "note": "2p3/2 of Cl in AlCl3, bonded to Al, and to Rh of the surface; its sort is unchecked against measurements", "r²SCAN": 198.52, "RPBE": 198.54, "PBEsol": 198.52}, {"member": "bare W(110)", "note": "2p3/2 of Cl in AlCl3, bonded to Al, and to W of the surface; its sort is unchecked against measurements", "r²SCAN": 198.98, "RPBE": 199.01, "PBEsol": 199.03}, {"member": "bare Ir(111)", "note": "2p3/2 of Cl in AlCl3, bonded to Al, and to Ir of the surface; its sort is unchecked against measurements", "r²SCAN": 198.44, "RPBE": 198.49, "PBEsol": 198.5}], "agreement": {"margin": 0.1, "all methods": {"on_each_member's_sign": {"agree": 8, "disagree": 0}, "on_each_pair's_order": {"agree": 20, "disagree": 0, "too_close_to_tell": 8}}, "RPBE against r²SCAN": {"on_each_member's_sign": {"agree": 8, "disagree": 0}, "on_each_pair's_order": {"agree": 20, "disagree": 0, "too_close_to_tell": 8}, "mean_difference": 0.0225, "mean_absolute_difference_as_percent_of_the_mean_size": 0.0, "mean_absolute_difference_in_changes_between_members_as_percent_of_their_mean_size": 8.3}, "PBEsol against r²SCAN": {"on_each_member's_sign": {"agree": 8, "disagree": 0}, "on_each_pair's_order": {"agree": 20, "disagree": 0, "too_close_to_tell": 8}, "mean_difference": 0.025, "mean_absolute_difference_as_percent_of_the_mean_size": 0.0, "mean_absolute_difference_in_changes_between_members_as_percent_of_their_mean_size": 6.7}}}, {"quantity": "shift from free AlCl3's Cl bonded to Al, in eV", "methods_and_checks": ["Plane-wave PAW DFT in VASP 6.6.1, as the difference of total energies with and without a core hole, corrected on a surface for the hole's periodic images. Each functional takes the same structure, which r²SCAN+rVV10 in our DFT code relaxed, mostly from a learned potential's proposal. Each element's binding energies are tied to one measured line, so the functionals' agreement on their size shows little, and it's their changes between members that test them. The runs have a frozen core, and on our test molecules r²SCAN's 2p shifts of Al, Si, P and S were on average 6 to 7% larger than all-electron PySCF's, by up to 0.6 eV, and some metals' were off by as large a share or more. A small shift whose initial- and final-state parts nearly cancel can be off by a larger one. A member with unlike atoms of an element gives the sort that its note names. Unless the quantity names an element, that atom can be of another element from one member to the next, as the one that binds comes first. Outside metals each face has its own zero, its vacuum level, so a change of binding energy between faces includes that of their potentials, and spectra wouldn't show it as it stands. Members can differ in their site and coverage, and their own records have the known errors."], "members": [{"member": "bare Al(111)", "note": "2p3/2 of Cl in AlCl3, bonded to Al, and to Al of the surface; counted from free AlCl3's Cl bonded to Al; its sort is unchecked against measurements", "r²SCAN": -3.14, "RPBE": -3.18, "PBEsol": -3.11}, {"member": "bare Co(0001)", "note": "2p3/2 of Cl in AlCl3, bonded to Al, and to Co of the surface; counted from free AlCl3's Cl bonded to Al; its sort is unchecked against measurements", "r²SCAN": -2.81, "RPBE": -2.9, "PBEsol": -2.71}, {"member": "bare Cu(111)", "note": "2p3/2 of Cl in AlCl3, bonded to Al, and to Cu of the surface; counted from free AlCl3's Cl bonded to Al; its sort is unchecked against measurements", "r²SCAN": -3.04, "RPBE": -3.17, "PBEsol": -2.98}, {"member": "bare Mo(110)", "note": "2p3/2 of Cl in AlCl3, bonded to Al, and to 2 Mo of the surface; counted from free AlCl3's Cl bonded to Al; its sort is unchecked against measurements", "r²SCAN": -2.48, "RPBE": -2.57, "PBEsol": -2.35}, {"member": "bare Ru(0001)", "note": "2p3/2 of Cl in AlCl3, bonded to Al, and to Ru of the surface; counted from free AlCl3's Cl bonded to Al; its sort is unchecked against measurements", "r²SCAN": -2.76, "RPBE": -2.82, "PBEsol": -2.62}, {"member": "bare Rh(111)", "note": "2p3/2 of Cl in AlCl3, bonded to Al, and to Rh of the surface; counted from free AlCl3's Cl bonded to Al; its sort is unchecked against measurements", "r²SCAN": -2.77, "RPBE": -2.83, "PBEsol": -2.63}, {"member": "bare W(110)", "note": "2p3/2 of Cl in AlCl3, bonded to Al, and to W of the surface; counted from free AlCl3's Cl bonded to Al; its sort is unchecked against measurements", "r²SCAN": -2.53, "RPBE": -2.64, "PBEsol": -2.5}, {"member": "bare Ir(111)", "note": "2p3/2 of Cl in AlCl3, bonded to Al, and to Ir of the surface; counted from free AlCl3's Cl bonded to Al; its sort is unchecked against measurements", "r²SCAN": -2.43, "RPBE": -2.5, "PBEsol": -2.3}], "agreement": {"margin": 0.1, "all methods": {"on_each_member's_sign": {"agree": 8, "disagree": 0}, "on_each_pair's_order": {"agree": 21, "disagree": 0, "too_close_to_tell": 7}}, "RPBE against r²SCAN": {"on_each_member's_sign": {"agree": 8, "disagree": 0}, "on_each_pair's_order": {"agree": 21, "disagree": 0, "too_close_to_tell": 7}, "mean_difference": -0.0812, "mean_absolute_difference_as_percent_of_the_mean_size": 3.0, "mean_absolute_difference_in_changes_between_members_as_percent_of_their_mean_size": 11.5}, "PBEsol against r²SCAN": {"on_each_member's_sign": {"agree": 8, "disagree": 0}, "on_each_pair's_order": {"agree": 21, "disagree": 0, "too_close_to_tell": 7}, "mean_difference": 0.095, "mean_absolute_difference_as_percent_of_the_mean_size": 3.5, "mean_absolute_difference_in_changes_between_members_as_percent_of_their_mean_size": 18.1}}}, {"quantity": "shift from the substrate's own line, of a surface atom that the species has changed, in eV", "methods_and_checks": ["Plane-wave PAW DFT in VASP 6.6.1, as the difference of total energies with and without a core hole, corrected on a surface for the hole's periodic images. Each functional takes the same structure, which r²SCAN+rVV10 in our DFT code relaxed, mostly from a learned potential's proposal. Each element's binding energies are tied to one measured line, so the functionals' agreement on their size shows little, and it's their changes between members that test them. The runs have a frozen core, and on our test molecules r²SCAN's 2p shifts of Al, Si, P and S were on average 6 to 7% larger than all-electron PySCF's, by up to 0.6 eV, and some metals' were off by as large a share or more. A small shift whose initial- and final-state parts nearly cancel can be off by a larger one. A member with unlike atoms of an element gives the sort that its note names. Unless the quantity names an element, that atom can be of another element from one member to the next, as the one that binds comes first. Outside metals each face has its own zero, its vacuum level, so a change of binding energy between faces includes that of their potentials, and spectra wouldn't show it as it stands. Members can differ in their site and coverage, and their own records have the known errors."], "members": [{"member": "bare Al(111)", "note": "2p3/2 of surface Al bonded to 9 Al, and to Cl of the species; its sort is unchecked against measurements", "r²SCAN": 0.39, "RPBE": 0.42, "PBEsol": 0.42}, {"member": "bare Co(0001)", "note": "2p3/2 of surface Co bonded to 9 Co, and to Al of the species; its own record has a doubt; its sort is unchecked against measurements", "r²SCAN": -0.09, "RPBE": -0.09, "PBEsol": -0.13}, {"member": "bare Cu(111)", "note": "2p3/2 of surface Cu bonded to 9 Cu, and to Al of the species; its sort is unchecked against measurements", "r²SCAN": 0.16, "RPBE": 0.15, "PBEsol": 0.15}, {"member": "bare Mo(110)", "note": "3d5/2 of surface Mo bonded to 10 Mo, and to Cl and Al of the species; its sort is unchecked against measurements", "r²SCAN": 0.0, "RPBE": -0.03, "PBEsol": -0.02}, {"member": "bare Ru(0001)", "note": "3d5/2 of surface Ru bonded to 9 Ru, and to Cl and Al of the species; its sort is unchecked against measurements", "r²SCAN": -0.22, "RPBE": -0.21, "PBEsol": -0.18}, {"member": "bare Rh(111)", "note": "3d5/2 of surface Rh bonded to 9 Rh, and to Cl and Al of the species; its sort is unchecked against measurements", "r²SCAN": -0.22, "RPBE": -0.24, "PBEsol": -0.24}, {"member": "bare W(110)", "note": "4f7/2 of surface W bonded to 10 W, and to Cl and Al of the species; its sort is unchecked against measurements", "r²SCAN": -0.06, "RPBE": -0.05, "PBEsol": -0.04}, {"member": "bare Ir(111)", "note": "4f7/2 of surface Ir bonded to 9 Ir, and to Al of the species; its sort is unchecked against measurements", "r²SCAN": -0.48, "RPBE": -0.47, "PBEsol": -0.48}], "agreement": {"margin": 0.1, "all methods": {"on_each_member's_sign": {"agree": 5, "disagree": 0, "too_close_to_tell": 3}, "on_each_pair's_order": {"agree": 23, "disagree": 0, "too_close_to_tell": 5}}, "RPBE against r²SCAN": {"on_each_member's_sign": {"agree": 5, "disagree": 0, "too_close_to_tell": 3}, "on_each_pair's_order": {"agree": 24, "disagree": 0, "too_close_to_tell": 4}, "mean_difference": 0.0, "mean_absolute_difference_as_percent_of_the_mean_size": 7.4, "mean_absolute_difference_in_changes_between_members_as_percent_of_their_mean_size": 7.4}, "PBEsol against r²SCAN": {"on_each_member's_sign": {"agree": 5, "disagree": 0, "too_close_to_tell": 3}, "on_each_pair's_order": {"agree": 23, "disagree": 0, "too_close_to_tell": 5}, "mean_difference": 0.0, "mean_absolute_difference_as_percent_of_the_mean_size": 11.1, "mean_absolute_difference_in_changes_between_members_as_percent_of_their_mean_size": 10.8}}}]}